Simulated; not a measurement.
{"formula": "NiCo4S8", "space_group": "F-43m", "property": "magnetic ground state among collinear orders", "method": {"name": "r²SCAN", "program": "dft", "known_error": "On metals of V to Ni other than oxides and halides in our tests, it told rightly whether a magnet has a net moment or is an antiferromagnet in 82 of 96, made strong magnets' net moments 14% too large on average, and gave moments to 13 of 22 that have no magnetic order. Its competing phases and elements may have used any of our builds. Put on one zero, their energies agreed within 0.13 meV per atom in nine of ten, but about one magnetic run in fifty ended in another state."}, "notes": ["The moments are spins alone, and a site's is that within a sphere whose radius is about 0.4 of its atom's shortest bond.", "A label such as S1 counts that element's sites, in the structure's order.", "Plain r²SCAN's moments in the antiferromagnetic metals that we tested were about right where the measured ones are large, but 1 to 2 μB too high where those are about 2 μB or less. Plain r²SCAN also gives moments, small or large, to many metals that have no magnetic order.", "Without a U, r²SCAN can turn an insulating sulfide or selenide with moments into a metal, as r²SCAN did GaV₄S₈ in our tests, though most such metals had no gap in HSE06 either."], "caution": "Some of these results are doubtful; see the notes after them.", "structure": {"cell": {"a": 9.316}, "sites": [["Ni", "4a", 0, 0, 0], ["Co", "16e", 0.3782, 0.3782, 0.3782], ["S", "16e", 0.134, 0.134, 0.134], ["S", "16e", 0.6146, 0.6146, 0.6146]], "relaxed_in": "r²SCAN", "starting_structure": "a calculated one from the Alexandria database"}, "values": {"magnetic_order": "antiferromagnetic", "kind_of_order_is_decided_in_this_method": false, "net_moment_μB_per_formula_unit": 0.0, "site_moments_μB": {"Ni": [0.52, -0.52], "Co": [0.04, -0.04, 0.0], "S1": [0.03, -0.03]}, "list_of_orders": [{"order": "the ground state's order (spins opposed in half of the Ni–Ni pairs at 6.58 Å)", "energy_meV_per_magnetic_atom": -1.0}, {"order": "no moments", "energy_meV_per_magnetic_atom": 0}]}, "ground_state": {"method": "r²SCAN", "program": "dft", "energy_above_hull_meV_per_atom": 52}, "notes_on_the_results": {"notes": ["By their coarse meshes of k-points, the list's energies can be several meV off.", "The magnetic order is undecided, since the lowest states are too close to rank with confidence. The values are for one of them. Spins are opposed in half of the Ni–Ni pairs at 6.59 Å and in all at 9.32 Å. The spins form alternating (111) layers, 5.4 Å apart. Only some starts reach its moments, and DFT often gives such a metal moments that the real one lacks, so this one's may not be real.", "This is the lowest state found from 11 collinear starts. The list's distances and energies, per Ni, are from rougher runs with fewer k-points, on the structure relaxed from parallel spins. With the two compared states relaxed and with the full k-points, this state lies 3.7 meV per Ni below the state without moments."]}}